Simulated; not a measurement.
{"formula": "Tl2PbRuF8", "space_group": "P2/m", "property": "relaxed structure and formation energy", "method": {"name": "r²SCAN", "program": "dft", "known_error": "On oxides and halides in our tests, it missed measured formation enthalpies by 0.07 eV per atom and volumes by 1% on average. Its competing phases and elements may have used any of our builds. Put on one zero, their energies agreed within 0.13 meV per atom in nine of ten, but about one magnetic run in fifty ended in another state."}, "notes": ["The values with spin–orbit coupling rest on a further run, with no atom moved and the spins started along c. All the others leave it out. In our tests on four compounds of Pb, formation energies lay 0.12 eV per atom below measured enthalpies on average without the coupling, and 0.03 below with it.", "The hull is built from a list of measured and predicted phases of these elements, in the same method. Most of those were relaxed by a learned potential and then loosely by DFT, which in a few left the potential's cell as it was.", "In our tests the cohesive energies of 22 transition metals missed by 0.4 eV per atom on average, and a compound carries its elements' errors in proportion.", "Without spin–orbit coupling, which lowers free atoms of Tl, Pb, Bi and Po, the cohesive energy is too high.", "A label such as F1 counts that element's sites, in the structure's order.", "The formation energy is relative to hcp Tl, fcc Pb, hcp Ru and F₂ molecules.", "Our list of phases has no other structure of this formula, so none was compared.", "Its gap is called direct or indirect in the zone of the magnetic cell, which is twice as large as the crystal's primitive cell and folds its bands.", "The magnetic orders were compared without spin–orbit coupling, which is strong on Ru, and can change which is lowest.", "r²SCAN can choose the wrong magnetic order, or give one to a crystal that really has none."], "caution": "Some of these results are doubtful; see the notes after them.", "values": {"formation_energy_eV_per_atom": -2.109, "energy_above_hull_meV_per_atom": 82, "cohesive_energy_eV_per_atom": 3.8, "band_gap_eV": 0.84, "gap_is_direct": false, "least_direct_gap_eV": 0.88, "density_g_per_cm3": 6.78, "volume_Å3_per_atom": 17.75, "magnetic_order": "antiferromagnetic", "kind_of_order_is_decided_in_this_method": true, "net_moment_μB_per_formula_unit": 0.0, "formation_energy_with_spin_orbit_eV_per_atom": -2.046, "band_gap_with_spin_orbit_eV": 0.82, "dimensions_of_bonding": 3, "is_polar": false, "nearest_neighbours_Å": {"Ru–F": 1.87, "Pb–F": 2.47, "Tl–F": 2.61}, "neighbours": {"Tl": "6 F (2 at 2.61, 2 at 2.82 and 2 at 2.83 Å) [2 more F at 3.19 Å]", "Pb": "8 F (2 at 2.47, 4 at 2.64 and 2 at 2.81 Å)", "Ru": "6 F (2 at 1.87 and 4 at 1.97 Å) [RuF₆ octahedron, angles 81 to 99°]", "F1": "2 Pb at 2.47 and 2.81 Å and 2 Tl at 2.61 Å", "F2": "1 Ru at 1.87 Å and 2 Tl at 2.82 Å", "F3": "1 Ru at 1.97 Å, 1 Pb at 2.64 Å and 1 Tl at 2.83 Å"}, "shortest_distances_of_other_pairs_Å": {"Tl–Tl": 3.68, "Pb–Ru": 3.8}, "lowest_mixture_of_other_formulas": [{"formula": "Tl2RuF6", "space_group": "P-3m1", "share_of_atoms": 0.75, "formation_energy_eV_per_atom": -2.069, "structure_is_from": "OQMD"}, {"formula": "PbF2", "space_group": "Fm-3m", "share_of_atoms": 0.25, "formation_energy_eV_per_atom": -2.557, "structure_is_from": "the Materials Project"}], "energy_above_that_mixture_meV_per_atom": 82}, "structure": {"cell": {"a": 4.4, "b": 7.603, "c": 6.395, "beta": 95.5}, "sites": [["Tl", "2i", 0, 0.2579, 0], ["Pb", "1g", 0.5, 0, 0.5], ["Ru", "1h", 0.5, 0.5, 0.5], ["F", "2m", 0.0147, 0, 0.2713], ["F", "2n", 0.1288, 0.5, 0.3313], ["F", "4o", 0.3996, 0.3037, 0.6819]], "relaxed_in": "r²SCAN", "before_relaxation": {"source": "a calculated one from the Alexandria database", "space_group": "P2/m", "cell": {"a": 5.133, "b": 7.49, "c": 6.384, "beta": 91.91}, "sites": [["Tl", "2i", 0, 0.2607, 0], ["Pb", "1g", 0.5, 0, 0.5], ["Ru", "1h", 0.5, 0.5, 0.5], ["F", "2m", 0.1545, 0, 0.2383], ["F", "2n", 0.1865, 0.5, 0.3344], ["F", "4o", 0.3729, 0.3006, 0.6781]]}}, "notes_on_the_results": {"notes": ["DFT reaches this structure both by itself and after a learned potential has taken the relaxation's first steps. No distortion of lower symmetry was looked for, except any that an order of spins or orbitals brings, so the crystal may be unstable against one.", "The crystal's relaxation moved far from the starting structure.", "Through its 6 F, Tl shares edges with 2 Tl and 2 Pb, and corners with 2 Pb and 4 Ru. Through its 8 F, Pb shares edges with 4 Tl, 2 Pb and 2 Ru, and corners with 4 Tl. Through its 6 F, Ru shares edges with 2 Pb, and corners with 8 Tl.", "Spin–orbit coupling changes the gap by at most a third, and on average narrows the direct gaps by under a third of the least one, so the bands are taken not to be inverted by it.", "Without a U, the gap in r²SCAN of a compound with moments on an open d shell can be several times too narrow."]}, "run_times": {"relaxation_and_ground_state": ["The learned potential PET-MAD, first guess at the structure, which DFT may not use (12 atoms): 11 s on 4 vCPUs (AMD EPYC).", "r²SCAN single point, 7 runs (12 atoms): from 5 s (84 k-points, light settings) to 10 s (96 k-points, spin-polarised, light settings) on 4 vCPUs (AMD EPYC), summing to 56 s.", "r²SCAN single point, 16 runs (spin-polarised): from 6 s (12 atoms, 112 k-points, light settings) to 19 s (12 atoms, 192 k-points) on 16 vCPUs (Intel Xeon), summing to 3.2 min.", "r²SCAN relaxation, 8 runs (spin-polarised): from 9 s (12 atoms, 40 k-points, 2 steps) to 55 s (24 atoms, 40 k-points, 12 steps) on 16 vCPUs (Intel Xeon), summing to 3.3 min.", "r²SCAN single point with band energies, 3 runs (24 atoms, spin-polarised): from 15 s (36 k-points, bands at 12 k-points) to 57 s (96 k-points, bands at 113 k-points) on 16 vCPUs (Intel Xeon), summing to 1.9 min.", "r²SCAN+SOC single point with band energies, 2 runs (24 atoms, 36 k-points): 56 s (bands at 12 k-points) and 70 s (with a search for the band edges over many further k-points) on 16 vCPUs (Intel Xeon).", "Together these used 2.9 vCPU-hours."]}}